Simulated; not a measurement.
{"formula": "VNi6Zn", "space_group": "P4/mmm", "property": "plasma frequency and Fermi velocity", "method": {"name": "r²SCAN", "program": "The DFT code and BoltzTraP2 26.3.1", "known_error": "In our tests on 28 metals, its plasma frequencies missed the measured ones by 13% in the median and were mostly too high, most of all in the magnets Fe and FeSn, at 1.7 and 2.6 times the measured."}, "notes": ["BoltzTraP2 interpolated the bands from 525 irreducible k-points. The sums over the Fermi surface are at 300 K, without spin–orbit coupling. The plasma frequency is Drude's, unscreened. All electrons are taken to have one mean free path λ, which isn't calculated. Correlations that make electrons heavier are left out.", "These are the figures of the magnetic order that is given, and can change much with that order."], "caution": "The crystal's structure or ground state is in some doubt; see the notes after the results.", "values": {"plasma_frequency_eV": 2.63, "rms_fermi_velocity_1e5_m_per_s": 2.22, "resistivity_times_mean_free_path_1e-16_ohm_m2": 19.7, "lowest_plasma_frequency_eV": 2.21, "highest_plasma_frequency_eV": 2.82, "resistivity_times_mean_free_path_along_best_axis_1e-16_ohm_m2": 18.0, "resistivity_times_mean_free_path_along_worst_axis_1e-16_ohm_m2": 24.5, "spin_polarisation_of_current_percent": -9}, "structure": {"cell": {"a": 3.532, "c": 6.979}, "sites": [["V", "1a", 0, 0, 0], ["Ni", "1c", 0.5, 0.5, 0], ["Ni", "1d", 0.5, 0.5, 0.5], ["Ni", "4i", 0, 0.5, 0.2448], ["Zn", "1b", 0, 0, 0.5]], "relaxed_in": "r²SCAN", "starting_structure": "a calculated one from the Alexandria database"}, "ground_state": {"method": "r²SCAN", "program": "dft", "energy_above_hull_meV_per_atom": 0, "magnetic_order": "ferrimagnetic", "kind_of_order_is_decided_in_this_method": false}, "notes_on_the_results": {"notes": ["The plasma frequency is 2.82 eV in the ab plane and 2.21 along c, with a root mean square of 2.63.", "The resistivity times λ is 18.0 × 10⁻¹⁶ Ω m² in the ab plane and 24.5 along c, with a harmonic mean of 19.7.", "The mean plasma frequency is 1.77 eV for the majority spin and 1.95 eV for the minority spin, which add in squares. In these sums the two spins have 0.07 and 0.51 states per eV and atom, with root-mean-square velocities of 4.26 and 1.76 × 10⁵ m/s. With one relaxation time, the current's spin polarisation is 9%, in favour of the minority spin.", "The remaining notes are on the crystal's structure and ground state.", "The magnetic order is undecided, since the lowest states are too close to rank with confidence. DFT often gives a metal weak moments that the real one lacks, so this one's may not be real."]}, "run_times": {"this_property": ["r²SCAN single point with band energies, 5 runs (8 atoms, 980 k-points, spin-polarised): from 12 s (bands at 93 k-points) to 23 s (bands at 525 k-points) on 16 vCPUs (AMD EPYC), summing to 92 s.", "BoltzTraP2, band interpolation and Boltzmann transport, 3 runs (8 atoms, 16 bands): from 7 s (93 irreducible k-points) to 9 s (525 irreducible k-points) on 4 vCPUs (AMD EPYC), summing to 24 s.", "Together these used 26 vCPU-minutes."]}}